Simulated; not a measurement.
{"series": "The residual resistivity of metals with Ge on sites of the host, about 12 for each 100 of all the crystal's sites", "what_changes": "the host", "about": "These values are gathered from the members' own records, and the series may have further members that aren't given here. A pair of members is compared in the methods that have both. The methods disagree on it if two put it in opposite orders, each by more than any stated margin, and it's otherwise too close to tell if one is within that margin. Signs are counted likewise. A percentage is null where the mean size is within the margin. Agreement between methods doesn't show that they're right.", "quantities": [{"quantity": "the residual resistivity, in µΩ·cm", "methods_and_checks": ["The Kubo–Greenwood formula on plane-wave DFT in VASP, with our own extrapolation from an added scattering rate η to none, in three random supercells of about 200 sites, with their atoms at rest after relaxations by a learned potential and then PBEsol. The cells' scatter leaves a value unsure by several per cent or more, in all the methods alike, so close members' order is unsure. We didn't calculate whether a crystal would hold so much disorder. We compared about 680 of our results with about 3 defects for each 100 sites, in PBEsol, with the dilute limit by another method and program, which they needn't match exactly. In hosts with ample carriers, about 530 defects with no spin gave a median of 0.99 times that limit, with four fifths between 0.78 and 1.22 times, and all between 0.3 and 2.5. Another 70 weak scatterers, whose limit is under 5 µΩ·cm, gave 0.8 to 2.3 times, and 34 that were run with spin 0.2 to 1.9. In semimetals and other hosts with few carriers, 46 gave 0.1 to 3.3 times. That leaves out the cases that we call unresolved and ten whose guests lay in another place, and no larger amount was compared. The functionals share these errors, so their spread is no bound on them. This method narrowly passed its lab check on crystals. r²SCAN (or PBEsol, for three with moments) was off by a factor of 1.32 on average, where our limit for passing is 1.35, against the measured residual resistivities of 21 crystals with 2 to 26% of vacancies or solutes. It gave 0.6 to 1.3 times the measured value, but 3.5 times for one nitride whose perfect crystal is unstable. It put in the right order all ten pairs that differ only in amount, and whose measured values differ by over 20%. None had interstitials or exchanged atoms, and none was of NiAl, TiN, Ru, Mo, Rh or Ir."], "members": [{"member": "Cu (fcc), with 12.0 for each 100 of all its sites", "r²SCAN": 28.5, "PBEsol": 27.0, "LDA": 27.1}, {"member": "Al (fcc), with 12.0 for each 100 of all its sites", "r²SCAN": 7.3, "PBEsol": 6.4, "LDA": 6.3}, {"member": "Ir (fcc), with 12.0 for each 100 of all its sites", "r²SCAN": 57.7, "PBEsol": 55.8, "LDA": 55.1}, {"member": "Mo (bcc), with 12.0 for each 100 of all its sites", "r²SCAN": 95.2, "PBEsol": 90.2, "LDA": 88.7}, {"member": "Rh (fcc), with 12.0 for each 100 of all its sites", "r²SCAN": 44.4, "PBEsol": 43.7, "LDA": 43.4}, {"member": "Ru (hcp), with 12.0 for each 100 of all its sites", "r²SCAN": 78.3, "PBEsol": 77.4, "LDA": 76.6}, {"member": "Ta (bcc), with 12.0 for each 100 of all its sites", "r²SCAN": 70.4, "PBEsol": 67.8, "LDA": 66.6}, {"member": "W (bcc), with 12.0 for each 100 of all its sites", "note": "Spin–orbit coupling, which these values lack, raised the resistivity of a lone defect of their sort by 50% in our other runs.", "r²SCAN": 123.0, "PBEsol": 120.0, "LDA": 117.0}], "agreement": {"margin": 2.0, "all methods": {"on_each_member's_sign": {"agree": 8, "disagree": 0}, "on_each_pair's_order": {"agree": 28, "disagree": 0}}, "PBEsol against r²SCAN": {"on_each_member's_sign": {"agree": 8, "disagree": 0}, "on_each_pair's_order": {"agree": 28, "disagree": 0}, "mean_difference": -2.06, "mean_absolute_difference_as_percent_of_the_mean_size": 3.3, "mean_absolute_difference_in_changes_between_members_as_percent_of_their_mean_size": 3.7}, "LDA against r²SCAN": {"on_each_member's_sign": {"agree": 8, "disagree": 0}, "on_each_pair's_order": {"agree": 28, "disagree": 0}, "mean_difference": -3.0, "mean_absolute_difference_as_percent_of_the_mean_size": 4.8, "mean_absolute_difference_in_changes_between_members_as_percent_of_their_mean_size": 5.7}}}]}